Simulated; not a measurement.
{"property": "hyperfine couplings of a paramagnetic defect, as ESR and ENDOR would see them", "host": "α-quartz SiO₂", "formula": "SiO2", "defect": "an interstitial Fe", "symbol": "Fe_i", "charge": 2, "spin_S": "2", "method": "Every coupling is calculated by DFT, and not measured, in the plane-wave PAW program VASP 6.6.1 (a patched build), with the tensors as in Szász, Hornos, Marsman and Gali (Phys. Rev. B 88, 075202). Each is under its method's name: the screened hybrid HSE06; DD-PBE0, an unscreened hybrid with a share of 1/ε∞ = 0.417 of exact exchange (with ε∞ from r²SCAN in our DFT code); the meta-GGA r²SCAN; or the GGA PBEsol. With less exact exchange a trapped carrier tends to spread further. The cell has 144 sites, on r²SCAN's lattice from our DFT code, with the Γ point alone, a cutoff of 400 eV and the PAW files Fe_pv, O and Si_GW. The starting structure and the spin came from an earlier search over sites, shapes and spins, in r²SCAN and HSE06 in our DFT code. HSE06 relaxed it at that spin, aiming at forces under 0.05 eV/Å. Each method was then made self-consistent at that one structure and spin, from HSE06's orbitals. The contact term includes VASP's perturbative term for the core's polarisation at Fe and O, which VASP finds with a GGA's potential in every method. It leaves out the frozen core's polarisation at Si. No zero-field splitting is given, since this method can't give one for spins on heavier atoms or on separate anions. The calculation is scalar-relativistic, with no spin–orbit coupling, and so has no g shift and no orbital term. It has no vibrations either. Nuclear spins, moments and abundances are from EasySpin's table, after Stone (IAEA INDC(NDS)-0658 and 0650).", "lab_check": "For transition-metal guests' own nuclei, the method missed its check against 28 measured couplings: HSE06's median error in a coupling's size was 39%, with 8 within 30%. DD-PBE0's was 39%, r²SCAN's 51% and PBEsol's 48%. Even the 16 d³ and d⁵ ions of V to Fe, which have little orbital moment, were all too small in size in HSE06, by 30 to 57%. The 5 d⁷ and d⁸ ions of Co, Ni and Cu, whose orbital term is left out, were all too large, by 15 to 216%. For nuclei other than transition-metal guests' own, the method passed its check against 73 measured couplings of 45 centres: HSE06's median error in a coupling's size was 7%, with 65 within 30%. DD-PBE0's was 7%, r²SCAN's 10% and PBEsol's 19%. HSE06's median error in 16 measured quadrupole couplings' sizes was 8%, and 58 of 71 centres had the point group of their source's model. Signs weren't checked, and many of the measured values were read from abstracts or from others' tables. Another 8 measured centres have no finished calculation.", "known_error": "In tests in HSE06 on a few centres, the largest coupling of the atom with the most spin changed by up to 7% in a cell twice as large (5 centres, in SiC, AlN, Si₃N₄ and HfO₂), by up to 3% with a higher cutoff and finer grids (9 centres), and by under 1% when relaxed further (10). In the first two of those tests, weaker couplings changed by up to 11% and 6%. All of those were at the Γ point. For five more centres in smaller cells of InGaZnO₄, In₂O₃ and ZnO, three of them at a mean-value point, the higher cutoff and finer grids changed none by over 4%. In narrower gaps the spin reaches further, and the errors are larger: for Se⁺ in Si, in PBEsol, 512 sites on a mesh changed the nearest Si's coupling by about 20%, and a weaker one by over a factor of two. Each PAW file was tested on a few small radicals or free ions, against all-electron X2C in PySCF in the same functional, with the coupling's operator by our own code. Each isotope below has VASP's error in a for the worst test with s-like spin, and for the worst with pure p or d spin, whose a comes from polarisation alone, where there was such a test. Those errors are percentages of the all-electron HSE06 value, and a positive one lies on the side away from zero. With p or d spin, much of r²SCAN's and PBEsol's difference from HSE06 in a is this error in the core's treatment, so b and the atoms' spins compare the functionals more fairly. The field gradients weren't tested in that way. Quadrupole couplings of B, Zn, Ga, Ge and In may be somewhat off. Searching 47 defects again, with three times the random moves, found a state that was over 0.1 eV lower at 5 of their 154 stable charges (3%), all in oxides.", "definitions": "Couplings are for H = S·A·I, with the state's whole spin S, and include the sign of the isotope's magnetic moment. The isotropic part a is the contact term. The axial part b is half of the dipolar principal value of largest size, so an axial tensor has a + 2b along its axis and a − b across it. At g = 2, 28.0 MHz splits a line by 1 mT. Vzz is the electric field gradient's principal value of largest size, and η is |Vxx − Vyy|/|Vzz|. In the methods other than HSE06, b and Vzz are from the principal values whose axes lie nearest to HSE06's. An atom's spin is the net spin, in electrons, of all the space that is nearer to it than to any other atom, so a vacancy's is shared among its neighbours. The parts by angular momentum are those within its PAW sphere, which misses much of a diffuse orbital and can take in some of a neighbour's. Places are in Å from the defect's middle. They and the axes are in the Cartesian frame of the primitive cell below. A small v is a vacancy.", "notes": ["Spin lies in the d shell of Fe. Except in high-spin d⁵ and octahedral d³, the missing orbital term can change its couplings by up to a factor of three, or even their sign."], "structure_in_HSE06": {"in_words": "One Fe lies between the sites, with 6 O at 2.00 to 2.46 Å.", "atoms_as_element_x_y_z_spin": ["Fe 0.00 0.00 0.00 3.74", "O 1.65 -1.13 0.09 0.05", "O -1.81 0.77 -0.42 0.06", "O 1.46 1.00 1.32 0.03", "O -1.47 -0.62 1.58 0.04"]}, "spin_on_all_atoms_by_element": {"HSE06": {"Fe": 3.74, "O": 0.25, "Si": 0.01}, "DD-PBE0": {"Fe": 3.79, "O": 0.21, "Si": 0.01}, "r²SCAN": {"Fe": 3.69, "O": 0.3, "Si": 0.01}, "PBEsol": {"Fe": 3.61, "O": 0.37, "Si": 0.02}}, "isotopes": {"⁵⁷Fe": {"I": "1/2", "γ/2π_MHz/T": 1.379, "natural_abundance_percent": 2.119, "tests_on_radicals": {"with pure d spin": {"all_electron_a_in_HSE06_MHz": -40.0, "VASP's_error_percent": {"HSE06": -3, "r²SCAN": 23, "PBEsol": 2}}}}, "¹⁷O": {"I": "5/2", "γ/2π_MHz/T": -5.774, "Q_barn": -0.0256, "natural_abundance_percent": 0.038, "tests_on_radicals": {"with s-like spin": {"all_electron_a_in_HSE06_MHz": -275, "VASP's_error_percent": {"HSE06": 3, "r²SCAN": 15, "PBEsol": 6}}, "with pure p spin": {"all_electron_a_in_HSE06_MHz": -58.8, "VASP's_error_percent": {"HSE06": 5, "r²SCAN": 69, "PBEsol": 19}}, "VASP's_error_in_b_in_HSE06_percent": 2}}, "²⁹Si": {"I": "1/2", "γ/2π_MHz/T": -8.465, "natural_abundance_percent": 4.6832, "tests_on_radicals": {"with s-like spin": {"all_electron_a_in_HSE06_MHz": -416, "VASP's_error_percent": {"HSE06": 1, "r²SCAN": -5, "PBEsol": 2}}, "with pure p spin": {"all_electron_a_in_HSE06_MHz": -145, "VASP's_error_percent": {"HSE06": 3, "r²SCAN": -15, "PBEsol": 8}}, "VASP's_error_in_b_in_HSE06_percent": -1}}}, "about_the_shells": "No symmetry was imposed on the runs. The approximate point group has those of the crystal's operations that keep the nearby atoms within 0.07 Å (0.2 Å in a flexible network, if its bonds match), and the main spins and their couplings within 15%, in HSE06 or on a mesh if one was run. Spins and tensors are averaged over it, since the supercell and its k-point often have less symmetry than the defect. Where they split like nuclei by more than that, the group found is too low. A shell is the nuclei of one element that lie about as far from the defect's middle and whose principal values match within about 5% of the largest, by symmetry or by chance. Its values are their mean, and its place, neighbours and axis are those of one of them. Only the defect's own atoms, those with the most spin and the most strongly coupled are given, and none that lies nearly as close to the defect's image in the next cell. The values are for one frozen structure, whose spin can be gathered on fewer atoms than ESR finds. A real centre that hops or tunnels between like distortions shows their average, and one on another of the host's sites may differ.", "approximate_point_group": "C1", "shells": [{"nucleus": "⁵⁷Fe", "count": 1, "role": "the defect's own and the one with the most spin in HSE06", "place_Å": "0.00 0.00 0.00", "neighbours": "5 O at 2.00 to 2.31 Å", "spin_on_each_atom": {"HSE06": 3.742, "DD-PBE0": 3.787, "r²SCAN": 3.689, "PBEsol": 3.612}, "spin_in_its_sphere_in_HSE06": {"s": 0.026, "p": 0.016, "d": 3.646}, "isotropic_a_MHz": {"HSE06": -16.7, "DD-PBE0": -19.1, "r²SCAN": -13.0, "PBEsol": -12.1}, "core's_part_of_a_in_HSE06_MHz": -31.5, "axial_b_MHz": {"HSE06": 5.75, "DD-PBE0": 5.92, "r²SCAN": 5.31, "PBEsol": 4.97}, "principal_values_in_HSE06_MHz": [-25.9, -19.0, -5.2], "axis_of_b_in_HSE06": "0.97 -0.23 -0.05"}, {"nucleus": "¹⁷O", "count": 1, "place_Å": "1.46 1.00 1.32", "from_the_nearest_atom_with_the_most_spin_Å": 2.21, "neighbours": "2 Si at 1.65 to 1.68 Å and 1 Fe at 2.21 Å", "spin_on_each_atom": {"HSE06": 0.034, "DD-PBE0": 0.029, "r²SCAN": 0.04, "PBEsol": 0.051}, "spin_in_its_sphere_in_HSE06": {"s": 0.004, "p": 0.021}, "isotropic_a_MHz": {"HSE06": -9.19, "DD-PBE0": -8.55, "r²SCAN": -10.5, "PBEsol": -10.5}, "core's_part_of_a_in_HSE06_MHz": 0.8, "axial_b_MHz": {"HSE06": -1.72, "DD-PBE0": -1.6, "r²SCAN": -1.89, "PBEsol": -2.01}, "principal_values_in_HSE06_MHz": [-12.6, -7.7, -7.24], "axis_of_b_in_HSE06": "0.70 0.44 0.56", "quadrupole_coupling_eQVzz/h_MHz": {"HSE06": 4.86, "DD-PBE0": 4.87, "r²SCAN": 4.7, "PBEsol": 4.74}, "η_in_HSE06": 0.88}, {"nucleus": "¹⁷O", "count": 1, "place_Å": "0.20 1.61 -1.64", "from_the_nearest_atom_with_the_most_spin_Å": 2.31, "neighbours": "2 Si at 1.64 to 1.68 Å and 1 Fe at 2.31 Å", "spin_on_each_atom": {"HSE06": 0.027, "DD-PBE0": 0.023, "r²SCAN": 0.031, "PBEsol": 0.039}, "spin_in_its_sphere_in_HSE06": {"s": 0.004, "p": 0.018}, "isotropic_a_MHz": {"HSE06": -8.54, "DD-PBE0": -7.89, "r²SCAN": -9.78, "PBEsol": -9.88}, "core's_part_of_a_in_HSE06_MHz": 0.64, "axial_b_MHz": {"HSE06": -1.64, "DD-PBE0": -1.52, "r²SCAN": -1.81, "PBEsol": -1.96}, "principal_values_in_HSE06_MHz": [-11.8, -7.03, -6.77], "axis_of_b_in_HSE06": "0.02 0.74 -0.68", "quadrupole_coupling_eQVzz/h_MHz": {"HSE06": 4.77, "DD-PBE0": 4.78, "r²SCAN": 4.64, "PBEsol": 4.7}, "η_in_HSE06": 0.98}, {"nucleus": "¹⁷O", "count": 1, "place_Å": "-1.47 -0.62 1.58", "from_the_nearest_atom_with_the_most_spin_Å": 2.25, "neighbours": "2 Si at 1.66 to 1.67 Å and 1 Fe at 2.25 Å", "spin_on_each_atom": {"HSE06": 0.038, "DD-PBE0": 0.032, "r²SCAN": 0.046, "PBEsol": 0.058}, "spin_in_its_sphere_in_HSE06": {"s": 0.004, "p": 0.025}, "isotropic_a_MHz": {"HSE06": -8.01, "DD-PBE0": -7.49, "r²SCAN": -9.67, "PBEsol": -9.06}, "core's_part_of_a_in_HSE06_MHz": 1.01, "axial_b_MHz": {"HSE06": -1.88, "DD-PBE0": -1.73, "r²SCAN": -2.13, "PBEsol": -2.25}, "principal_values_in_HSE06_MHz": [-11.8, -6.29, -5.97], "axis_of_b_in_HSE06": "-0.66 -0.21 0.72", "quadrupole_coupling_eQVzz/h_MHz": {"HSE06": -4.63, "DD-PBE0": -4.74, "r²SCAN": -4.35, "PBEsol": -4.24}, "η_in_HSE06": 0.94}, {"nucleus": "¹⁷O", "count": 2, "place_Å": "-1.81 0.77 -0.42", "from_the_nearest_atom_with_the_most_spin_Å": 2.01, "neighbours": "2 Si at 1.67 Å and 1 Fe at 2.01 Å", "spin_on_each_atom": {"HSE06": 0.056, "DD-PBE0": 0.047, "r²SCAN": 0.067, "PBEsol": 0.077}, "spin_in_its_sphere_in_HSE06": {"s": 0.003, "p": 0.034}, "isotropic_a_MHz": {"HSE06": -6.81, "DD-PBE0": -6.68, "r²SCAN": -8.25, "PBEsol": -6.57}, "core's_part_of_a_in_HSE06_MHz": 1.48, "axial_b_MHz": {"HSE06": -1.59, "DD-PBE0": -1.49, "r²SCAN": -1.79, "PBEsol": -1.78}, "principal_values_in_HSE06_MHz": [-9.99, -6.28, -4.16], "axis_of_b_in_HSE06": "0.90 -0.34 0.26", "quadrupole_coupling_eQVzz/h_MHz": {"HSE06": -4.61, "DD-PBE0": -4.77, "r²SCAN": -4.32, "PBEsol": -4.16}, "η_in_HSE06": 0.79}, {"nucleus": "¹⁷O", "count": 1, "place_Å": "0.22 -1.53 -1.92", "from_the_nearest_atom_with_the_most_spin_Å": 2.46, "neighbours": "2 Si at 1.64 to 1.66 Å", "spin_on_each_atom": {"HSE06": 0.025, "DD-PBE0": 0.021, "r²SCAN": 0.03, "PBEsol": 0.037}, "spin_in_its_sphere_in_HSE06": {"s": 0.003, "p": 0.018}, "isotropic_a_MHz": {"HSE06": -5.51, "DD-PBE0": -5.12, "r²SCAN": -6.55, "PBEsol": -6.43}, "core's_part_of_a_in_HSE06_MHz": 0.71, "axial_b_MHz": {"HSE06": -1.58, "DD-PBE0": -1.45, "r²SCAN": -1.78, "PBEsol": -1.94}, "principal_values_in_HSE06_MHz": [-8.67, -4.0, -3.87], "axis_of_b_in_HSE06": "-0.17 0.62 0.77", "quadrupole_coupling_eQVzz/h_MHz": {"HSE06": -4.88, "DD-PBE0": -4.99, "r²SCAN": -4.63, "PBEsol": -4.55}, "η_in_HSE06": 0.7}, {"nucleus": "²⁹Si", "count": 1, "place_Å": "1.37 2.21 2.49", "from_the_nearest_atom_with_the_most_spin_Å": 3.6, "neighbours": "4 O at 1.60 to 1.68 Å", "spin_on_each_atom": {"HSE06": 0.002, "DD-PBE0": 0.002, "r²SCAN": 0.003, "PBEsol": 0.003}, "spin_in_its_sphere_in_HSE06": {"s": 0.001, "p": 0.001, "d": 0.001}, "isotropic_a_MHz": {"HSE06": -1.2, "DD-PBE0": -0.99, "r²SCAN": -1.36, "PBEsol": -1.68}, "axial_b_MHz": {"HSE06": -0.37, "DD-PBE0": -0.36, "r²SCAN": -0.37, "PBEsol": -0.38}, "principal_values_in_HSE06_MHz": [-1.93, -0.9, -0.76], "axis_of_b_in_HSE06": "0.23 0.67 0.70"}, {"nucleus": "²⁹Si", "count": 2, "place_Å": "-2.75 0.02 0.74", "from_the_nearest_atom_with_the_most_spin_Å": 2.85, "neighbours": "4 O at 1.58 to 1.67 Å", "spin_on_each_atom": {"HSE06": 0.001, "DD-PBE0": 0.0, "r²SCAN": 0.001, "PBEsol": 0.002}, "isotropic_a_MHz": {"HSE06": -0.57, "DD-PBE0": -0.51, "r²SCAN": -0.45, "PBEsol": -0.62}, "axial_b_MHz": {"HSE06": -0.66, "DD-PBE0": -0.67, "r²SCAN": -0.65, "PBEsol": -0.63}, "principal_values_in_HSE06_MHz": [-1.89, 0.2, -0.01], "axis_of_b_in_HSE06": "0.96 0.02 -0.27"}], "agreement_between_methods": {"about": "Each is against HSE06. The overlap is 1 − Σ|s − s′|/Σ(|s| + |s′|) over all atoms, and is 1 where their spins are the same. The counts and the mean are over the shells above that have a principal value of 5 MHz or more in HSE06, and the mean is of the changes' sizes, in the principal value whose axis lies nearest to that of HSE06's largest.", "DD-PBE0": {"overlap_of_the_atoms'_spins": 0.99, "shells_with_the_same_sign_of_a": "6 of 6", "same_strongest_shell": true, "mean_change_in_the_largest_principal_value_percent": 7}, "r²SCAN": {"overlap_of_the_atoms'_spins": 0.99, "shells_with_the_same_sign_of_a": "6 of 6", "same_strongest_shell": true, "mean_change_in_the_largest_principal_value_percent": 16}, "PBEsol": {"overlap_of_the_atoms'_spins": 0.97, "shells_with_the_same_sign_of_a": "6 of 6", "same_strongest_shell": true, "mean_change_in_the_largest_principal_value_percent": 14}}, "host_crystal": {"space_group": "P3_221", "primitive_cell_Å": ["4.9192 0.0000 0.0000", "-2.4596 4.2602 0.0000", "0.0000 0.0000 5.4160"], "supercell_matrix": [[-2, 1, 0], [-2, -3, 0], [2, 1, 2]], "nearest_image_Å": 13}, "run_times": ["a rough start in PBEsol or PBEsol+U, an HSE06 relaxation, and the couplings in HSE06 and then in the three other methods, in VASP (145 atoms): 14,617 s on 16 vCPUs (AMD EPYC)."]}